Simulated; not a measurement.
{"formula": "YMgPdIn", "space_group": "F-43m", "property": "orbital make-up of the electronic states", "method": {"name": "r²SCAN, with Löwdin's projections of the states", "program": "our DFT code", "known_error": "In our tests on 61 crystals, our DFT code and VASP agreed within 0.05 eV on a centre and 1 point on a share nine times in ten, but another choice of orbitals often changes a share by 10 to 60% of itself, and typically moves a centre by 0.1 eV, or by 0.3 for an early metal's d and 0.7 for a metal's p."}, "notes": ["Our DFT code projects the states on free atoms' orbitals, made orthogonal by Löwdin's method, and our own script averages over energy, so counts and shares are approximate.", "A shell's centre is the mean energy of the middle 80% of its filled states, over all its element's atoms, and its marks are the means around their 10% and 90% points. Its count includes its share of the bonds, so a formally empty shell has one too.", "Energies are from the Fermi level, and states are counted down to −12 eV, or −17 for Y 4d, In 5s and In 5p. A shell may have gaps between its marks, so its centre is a mean and needn't be a level. Weight in a distant band can pull a mark far out, and the centre too.", "Densities of states are of both spins, and are converged to about 5%, except beside narrow peaks and in dips. Those at the Fermi level are averaged over about 0.1 eV, so beside a steep edge they take in its tail.", "The rest of the states lies in shells that aren't named, such as most elements' outer s, or in no orbital, as between the atoms. Most metals' empty p shells aren't projected on, so their neighbours' counts and shares take in part of that weight.", "The d shell of Y is wide enough to take in part of the neighbours' states, so its weight in the filled states and at the Fermi level can be too high.", "These states are calculated without spin–orbit coupling, which would split In 5p."], "values": {"filled_shells": {"Y 4d": {"electrons_per_atom": 2.3, "centre_eV": -2.04, "lower_mark_eV": -5.1, "upper_mark_eV": -0.3}, "Pd 4d": {"electrons_per_atom": 9.4, "centre_eV": -2.77, "lower_mark_eV": -3.5, "upper_mark_eV": -1.8}, "In 5s": {"electrons_per_atom": 1.3, "centre_eV": -5.77, "lower_mark_eV": -7.1, "upper_mark_eV": -1.9}, "In 5p": {"electrons_per_atom": 2.7, "centre_eV": -2.19, "lower_mark_eV": -4.3, "upper_mark_eV": -0.4}}, "states_at_the_fermi_level_per_eV_per_atom": 0.51, "mean_states_per_eV_per_atom_in_ranges_from_the_fermi_level": {"−1.5 to 0 eV": 0.55, "−0.3 to 0 eV": 0.55, "0 to 0.3 eV": 0.38, "0 to 1.5 eV": 0.31}, "shares_at_the_fermi_level_percent": {"Y 4d": 44, "In 5p": 26, "Pd 4d": 16, "In 5s": 1, "the rest": 13}, "states_at_the_fermi_level_per_eV_per_atom_of_its_element": {"Y 4d": 0.9, "Pd 4d": 0.32, "In 5s": 0.025, "In 5p": 0.53}}, "structure": {"cell": {"a": 6.98}, "sites": [["Y", "4a", 0, 0, 0], ["Mg", "4b", 0.5, 0.5, 0.5], ["Pd", "4c", 0.25, 0.25, 0.25], ["In", "4d", 0.75, 0.75, 0.75]], "relaxed_in": "r²SCAN", "starting_structure": "a calculated one from the Alexandria database"}, "ground_state": {"method": "r²SCAN", "program": "our DFT code", "energy_above_hull_meV_per_atom": 118, "magnetic_order": "none"}, "notes_on_the_results": {"notes": ["Within 1.5 eV of the Fermi level the density of states, per eV and atom and averaged over about 0.1 eV, is highest (0.72) at −1.00 eV. Within 1.5 eV of the Fermi level it is lowest (0.20) at +1.30 eV."]}, "run_times": {"this_property": ["Our DFT code, r²SCAN single point with density of states (4 atoms, 9×9×9 k-mesh, 16×16×16 k-mesh for the density of states): 26 s on 4 vCPUs (Intel Xeon)."]}}